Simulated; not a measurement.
{"film": "amorphous In–Ga oxide (In:Ga = 1:2)", "defect": "one H in an oxygen vacancy", "method": "Plane-wave PAW DFT in VASP 6.6.1, with the potentials In_d, Ga_d_GW, Zn, O and H, at 450 eV, in a periodic amorphous cell of about 72 metal atoms, made self-consistent at the one k-point (¼, ¼, ¼). Each run begins with a rough one in PBEsol, which in a charged cell gives a BRMIX warning, as it starts from neutral atoms. Every run is a single point at a structure that r²SCAN relaxed in our DFT code, in a cell that a learned potential had quenched. A defect's structure is a minimum from a search about one site. It needn't be the lowest there, nor its charge the stable one. The cell has one defect for about 100 O, and a uniform background cancels any charge. Its O are matched to the perfect film's by the least movement, which also names any vacant site, and a distance from the defect is from the nearest of that site and its H. r²SCAN and LAK are meta-GGAs, and HSE06 is a screened hybrid. A shift is a core electron's binding energy, as XPS sees it, less its element's mean in the perfect cell. An initial-state shift has no hole, and is that of the depth of r²SCAN's 1s level, for the metals too. A shift with the hole comes from the cost in total energy of taking an electron from one atom's O 1s, In 3d, Ga 2p or Zn 2p shell and out of the cell, while the valence electrons relax, without spin, and the atoms and the other core electrons are held. That cost less the 1s level's depth is set against its mean over eight O, or two atoms of that metal, drawn at random from the perfect cell, and the difference is added to the initial-state shift. A defect's cell is aligned with the perfect one on the levels of the half of the atoms that lie furthest from the defect. The atoms described are any hydroxyl's O, the nearest metal to any H on metal and, where electrons are trapped, the nearby metal or pair of metals whose spheres gain most s electrons in r²SCAN. Beside an H, those must also match the metals that hold the electrons in our DFT code. If that leaves no O or no metal, the most changed one is added, which is that within 4 Å whose 1s level the defect moves most, up or down. In, Ga and Zn count as bonded to O within 2.65, 2.35 and 2.5 Å, and to H within 2.45, 2.2 and 2.25, and H to O within 1.3.", "film's_making": "The film is modelled by 8 cubic, periodic and stoichiometric cells of 180 atoms, with no surface and no hydrogen of their own. A learned potential cooled each from a melt, at 10 K/ps from 1,900 to 700 K, at no pressure. r²SCAN relaxed the cells to zero pressure, though a cube keeps a shear stress of about 1 GPa, and aged them: it put a vacancy (neutral, and +2) or a proton at each O, or a hydride beside each metal atom, relaxed, undid that and relaxed again, and kept any form that was over 0.04 eV lower with no O–O or metal–metal bond. A wider search can still find lower ones. A sputtered or ALD film isn't made so, and its structure may differ.", "known_errors": "An initial-state shift can have the wrong sign beside a defect: in our first 450 or so defects, r²SCAN's hole added 0.4 to 1.0 eV at a hydroxyl, and took 0.3 to 1.0 eV from a metal with trapped electrons, 0.2 ± 0.1 from a hydride's metal and 0.1 ± 0.2 from an O beside a vacancy. Beside a charged defect that was alone, with no free carriers, the shifts would be roughly 0.2 eV higher for each positive charge and lower for each negative one, which can be 100% of them, and that isn't added. The few drawn atoms leave the zero of the shifts with a hole unsure by about 0.04 eV, or 8% of a shift of 0.5 eV. In five defects' cells, a cutoff of 600 eV or four k-points moved r²SCAN's shifts by at most 0.01 eV, or 2% of their mean size. Between gases, such shifts were within about 5% of those of PySCF with all electrons, though each metal had only two or three gases. No larger cell was tried, and no second code has repeated a film.", "lab_check": "Against hydroxyls' measured O 1s shifts in eight crystalline hydroxides and oxyhydroxides, r²SCAN's were 14% (0.16 eV) off on average, mostly too small, which passes our bar of 25%. LAK's and HSE06's were 12% off. In amorphous InGaZnO₄, ZnGa₂O₄ and ZnAl₂O₄, seven separations of O 1s from a metal's line, less the same in that metal's own oxide, were 92% (0.23 eV) off in r²SCAN, which misses that bar, though the sources themselves scatter by 0.1 to 0.3 eV. The shifts of metal–metal bonds in GaSe and InSe had the right sign and were 33% too small, but are too few for a test. No shift at a vacancy or a hydride was checked.", "series": "XPS shifts: single H atoms in oxygen vacancies in amorphous In–Ga oxide (In:Ga = 1:2)", "cell": {"name": "cell 5, site 87", "atoms_with_no_defect": "In24 Ga48 O108", "side_Å": 13.04, "film's_density_g/cm³": 5.82}, "charge": "−1", "hydrogen_is": "H on metal", "metals_about_the_vacant_site_in_the_perfect_film": "In2Ga2", "atoms_within_4_Å_of_the_defect_or_described_below,_by_their_numbers_in_this_cell,_xyz_in_Å": "the vacant site: 0.38 -1.24 0.59; H 179: 0.00 0.00 0.00; Ga 69: -0.96 0.11 1.17; In 12: -0.01 -2.58 -0.58; In 13: 1.78 -2.39 1.60; O 97: 0.82 -0.95 -1.83; Ga 34: 2.21 -0.19 -0.76; O 101: 2.89 -0.61 0.87; O 144: 1.83 1.58 -1.03; O 132: -0.03 0.67 2.66; O 177: -2.24 1.43 0.74; O 96: -0.86 2.08 -1.71; O 178: -2.44 -1.09 1.21; O 99: 0.16 3.01 0.88; O 112: 1.32 -1.60 3.69; O 93: 2.76 -3.37 -0.11; Ga 48: -1.40 3.04 -0.26; Ga 66: 0.86 1.88 -2.65; O 164: -2.06 -3.19 -0.67; O 157: -3.01 -0.40 -1.59; Ga 55: -3.43 0.14 0.13; O 153: 0.59 -4.05 2.58; Ga 33: 1.92 3.00 0.18; Ga 51: 0.01 2.55 2.65; In 4: -2.07 0.90 -2.93; Ga 28: -0.03 -0.39 4.19; Ga 60: -2.98 -2.82 0.88; O 79: -1.49 -1.60 3.84; O 175: 0.57 -3.98 -2.02; Ga 36: 1.95 -0.84 -3.30; O 155: -0.18 0.87 -3.87; O 114: 2.91 2.24 1.52", "about_this_form": ["Its H is bonded as at charge +1, and metals nearby trap the two further electrons. Except in Ga-rich films with no In, such forms nearly always lie over their site's form at +1 in HSE06, even with the Fermi level at the conduction edge."], "atoms": [{"line": "O 1s of atom 93", "is": "the most changed O within 4 Å", "neighbours_(and_how_many_O_each_metal_has)": "Ga at 1.92 Å (5 O), In at 2.13 Å (6 O), In at 2.20 Å (5 O)", "from_the_defect_Å": 3.28, "in_the_perfect_film": "Ga at 1.93 Å (5 O), In at 2.14 Å (6 O), In at 2.32 Å (6 O), In at 2.56 Å (5 O)", "moved_from_there_Å": 0.58, "initial-state_shift_in_r²SCAN_eV": -0.68, "of_which_the_change_from_the_perfect_film_eV": -0.37, "shift_with_the_hole_eV": {"r²SCAN": -1.01, "LAK": -1.06, "HSE06": -1.06}}, {"line": "Ga 2p of atom 69", "is": "the nearest metal to an H on metal", "neighbours": "O at 1.84, 1.89 and 1.91 Å; H at 1.52 Å; nearest metal Ga at 2.68 Å", "from_the_defect_Å": 1.52, "in_the_perfect_film": "O at 1.83, 1.85, 1.85 and 1.87 Å; nearest metal Ga at 2.74 Å", "moved_from_there_Å": 0.4, "initial-state_shift_in_r²SCAN_eV": 0.05, "of_which_the_change_from_the_perfect_film_eV": -0.21, "shift_with_the_hole_eV": {"r²SCAN": -0.11, "LAK": -0.13, "HSE06": -0.14}}, {"line": "In 3d of atom 12", "is": "a metal with a share of the trapped electrons", "neighbours": "O at 2.09, 2.14 and 2.22 Å; nearest metal In at 2.83 Å", "from_the_defect_Å": 1.82, "in_the_perfect_film": "O at 2.01, 2.08, 2.09, 2.12 and 2.56 Å; nearest metal Ga at 3.06 Å", "moved_from_there_Å": 0.46, "s_electrons_gained_in_r²SCAN": 0.17, "initial-state_shift_in_r²SCAN_eV": -0.01, "of_which_the_change_from_the_perfect_film_eV": -0.28, "shift_with_the_hole_eV": {"r²SCAN": -0.64, "LAK": -0.65, "HSE06": -0.67}}, {"line": "In 3d of atom 13", "is": "a metal with a share of the trapped electrons", "neighbours": "O at 2.19, 2.20, 2.23, 2.27 and 2.29 Å; nearest metal In at 2.83 Å", "from_the_defect_Å": 2.08, "in_the_perfect_film": "O at 2.14, 2.14, 2.16, 2.19, 2.20 and 2.23 Å; nearest metal In at 2.97 Å", "moved_from_there_Å": 0.23, "s_electrons_gained_in_r²SCAN": 0.08, "initial-state_shift_in_r²SCAN_eV": -0.1, "of_which_the_change_from_the_perfect_film_eV": 0.17, "shift_with_the_hole_eV": {"r²SCAN": -0.62, "LAK": -0.65, "HSE06": -0.68}}], "other_atoms_within_4_Å": {"columns": "the atom (and its neighbours), its distance from the defect in Å, its initial-state shift in r²SCAN, and the change in that from the perfect film, in eV", "rows": ["O 97 (InGa2) 2.22 -0.12 -0.09", "Ga 34 (4 O, was 5 O) 2.34 0.12 -0.05", "O 101 (InGa2) 2.61 0.39 0.21", "O 144 (Ga3) 2.63 -0.12 -0.13", "O 132 (Ga3) 2.74 0.20 -0.12", "O 177 (Ga3) 2.76 -0.09 0.01", "O 96 (InGa2) 2.83 -0.68 -0.01", "O 178 (Ga3) 2.89 0.14 -0.07", "O 99 (Ga3) 3.14 0.26 0.02", "O 112 (In3Ga) 3.26 -0.33 -0.15", "Ga 48 (5 O) 3.36 -0.31 0.07", "Ga 66 (5 O) 3.36 -0.34 -0.01", "O 164 (In2Ga) 3.37 0.04 -0.31", "O 157 (In2Ga) 3.43 0.24 -0.04", "Ga 55 (4 O) 3.43 0.13 -0.05", "O 153 (In4) 3.46 -0.30 -0.23", "Ga 33 (4 O) 3.57 -0.20 0.01", "Ga 51 (4 O) 3.68 0.00 0.02", "In 4 (5 O) 3.69 -0.06 -0.04", "Ga 28 (5 O) 3.72 -0.21 -0.15", "Ga 60 (4 O) 3.72 0.27 -0.14", "O 79 (InGa2) 3.76 -0.07 -0.31", "O 175 (In2Ga) 3.79 -0.52 -0.19", "Ga 36 (4 O) 3.93 -0.07 0.11", "O 155 (In2Ga) 3.97 -0.24 0.09", "O 114 (InGa2) 3.98 -0.24 -0.07"]}, "initial-state_shifts_in_r²SCAN_of_the_cell's_107_O": {"mean_change_from_the_perfect_film_of_the_17_within_4_Å_eV": -0.1, "greatest_eV": {"here": 0.73, "at_the_same_sites_in_the_perfect_film": 0.81}, "number_over_+0.8_eV": {"here": 0, "at_the_same_sites_in_the_perfect_film": 2}}, "rough_addition_to_the_shifts_beside_the_defect_if_it_were_alone,_with_no_background_or_free_carriers,_as_a_point_charge_in_the_film's_calculated_static_permittivity_eV": -0.2, "mean_seconds_for_one_hole_on_16_vCPUs,_with_the_last_two_starting_from_r²SCAN's_orbitals": {"the start in PBEsol": 272, "r²SCAN": 468, "LAK": 619, "HSE06": 3039}, "run_times": ["r²SCAN ground state, with core levels and field gradients, in VASP, 2 runs (180 atoms): 662 to 708 s each on 16 vCPUs (AMD EPYC, Intel Xeon).", "single points with a core hole in r²SCAN, then LAK, then HSE06, in VASP, 4 runs (180 atoms): 3,743 to 5,113 s each on 16 vCPUs (AMD EPYC, Intel Xeon).", "LAK ground state, with core levels and field gradients, in VASP (180 atoms): 988 s on 16 vCPUs (Intel Xeon).", "HSE06 ground state, with core levels and field gradients, in VASP (180 atoms): 3,636 s on 16 vCPUs (AMD EPYC)."]}